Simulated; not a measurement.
{"fragment": "Mo(HCl)(NH)", "formula": "MoH2NCl", "face": "β-Mo₂N(001)", "about": "Part of a network of reactions for the thermal atomic layer deposition of Mo2N on itself. The slab was cut from the crystal at rev-vdW-DF2's lattice (a = 4.244, c = 7.987 Å), and is 10.3 Å thick, with its lowest 67% of atoms held and Mo and N outermost. In rev-vdW-DF2 it had the lowest surface energy of 12 endings with the film's own formula, of 8 low-index faces that aren't polar, each in its smallest cell. In rev-vdW-DF2's tests of this slab with Cl, CO and an adatom, a finer k-mesh than the energies' moved an energy of adsorption by up to 0.03 eV (1.3%), a wider cell (where the site was the same) by 0.01 eV (0.4%), and more held layers by 0.01 eV (0.6%), where the percentages are of those energies' mean size. In rev-vdW-DF2 3.5% of the bulk crystal's phonon modes are imaginary, down to 125i cm⁻¹, so it may distort, though this slab didn't. By that functional's static energies this ending would take up more N wherever the film is stable, so a lone fragment here binds to a face that would probably be partly covered. Vibrations are taken on a rigid slab, so by the reduced mass the stretch of a bond to one of its N, other than H's, can be a quarter or more too low. The film is taken to be this form of the crystal, though it may grow in another, or be amorphous.", "method": "Plane-wave PAW DFT. rev-vdW-DF2 made the structures and vibrations, from starts that learned potentials proposed, and r²SCAN+rVV10, optB88-vdW and RPBE are single points on those structures. optB88-vdW is close kin to rev-vdW-DF2, so their agreement shows little, and RPBE has no dispersion, so it binds large fragments too weakly. A star marks what is adsorbed. Each fragment is alone in its cell on a clean face, where a film that grows is crowded and rough. Energies are electronic, with no zero-point energy unless they say so. The slab is Mo72N36, with its lowest 72 atoms held, in a cell of 1.08 nm² by 27.5 Å, with a dipole correction. Its k-mesh is 2×2 shifted for structures and 3×3 shifted for energies, which are extrapolated from a Gaussian smearing of 0.2 eV. Each energy had a search for lower electronic states. rev-vdW-DF2's also tested for a magnet, and the other methods have spin only where it found one. Free molecules and solids were relaxed in rev-vdW-DF2 too, in cells and meshes of their own, and each method has one cutoff for them and the slab. Atoms count as bonded within 1.22 times the sum of their covalent radii plus 0.1 Å, and hollows of different stacking aren't told apart. Wavenumbers are with the slab held still, so by the reduced mass the stretch of a bond to one of its atoms is too low, by up to about half where that atom is much the lighter.", "search": "The learned potential PET-MAD relaxed 112 starts, which were made by docking it at random sites. It then tried 64 changes to the lowest. Another learned potential relaxed 144 more starts. DFT relaxed 5 of the proposed structures.", "known_errors": ["Against 9 binding energies of H, O and small molecules on Ru, Rh and Ir, derived from measurements, the mean absolute error was 0.33 eV (29% of the mean size) in rev-vdW-DF2, 0.49 (43%) in r²SCAN+rVV10, 0.33 (29%) in optB88-vdW and 0.29 (25%) in RPBE. In rev-vdW-DF2, all of them were too strong. RPBE's error is mostly that of NH₃ and two alkanes, which it binds too weakly or not at all. In rev-vdW-DF2, 7 differences between them of over 0.2 eV (0.61 on average) were 25% off, and 100% had the right sign. So rev-vdW-DF2 missed our pass mark (0.2 eV and 25%, with differences under 50% off and 85% right in sign). Trends between faces are barely tested. No measured case had a halogen, a precursor or a large ligand, or was on Mo or a compound.", "In all 26 whole reactions that were checked against tabulated enthalpies (of metal halides, carbonyls and RuO₄), all four methods put the way from the gaseous precursor to the film too far uphill, by a mean 1.6 to 1.9 eV a molecule (47% to 57% of the mean size). Their spread doesn't show this error, and how it's shared among the steps is unknown.", "A random 75 early fragments were searched again, about three times as hard and from another seed. In rev-vdW-DF2 that found a state over 0.1 eV lower (3% of a mean formation energy) in 6 of them, by at most 0.8 eV. The larger ones among them had had about 50 to 65 starts on PET-MAD, where later ones have 112."], "first_starts_that_became_something_else_on_PET-MAD": {"Mo(NH)Cl* + H*": 73, "MoH(NH)Cl*": 5, "Mo(NH2)Cl*": 4, "Mo(NH2)* + Cl*": 2, "others": 2}, "formation_energy_eV": {"reaction": "Mo(solid) + HCl(g) + NH3(g) → Mo(HCl)(NH)* + H2(g)", "rev-vdW-DF2": 0.5, "r²SCAN+rVV10": 0.51, "optB88-vdW": 0.36, "RPBE": 1.45, "range": "1.09 eV, 155% of their mean size (0.15 eV without RPBE)", "signs": "agree"}, "in_rev-vdW-DF2": {"bonded": "Mo to 4 Mo; N to 2 Mo", "bonds_to_the_slab_Å": {"Mo1–Mo(s)": [2.39, 2.47, 3.04, 3.13], "N4–Mo(s)": [2.15, 2.3]}, "own_bonds_Å": {"Mo1–Cl2": 2.5, "Cl2–H3": 1.32, "Mo1–N4": 1.93, "N4–H5": 1.02}, "bader_charge_e": -0.28, "bader_charges_e": {"Mo1": 0.66, "Cl2": -0.3, "H3": 0.26, "N4": -1.27, "H5": 0.37}, "work_function_eV": {"clean": 4.15, "with_it": 3.34}, "d_band_centre_of_the_bonded_atoms_when_clean_eV": -0.3, "largest_move_of_a_slab_atom_Å": 0.2, "wavenumbers_cm-1": "34 52 107 141 176 217 233 237 407 467 531 637 684 2458 3378", "poses_and_their_eV_above_it_on_the_structures_mesh": [["Mo to 4 Mo; N to 2 Mo", 0.0], ["Mo to 4 Mo; N to 1 Mo", 0.06]], "structure_Å": "Mo1 0.00 0.00 1.44; Cl2 -0.52 -1.63 3.27; H3 0.57 -1.69 4.02; N4 -0.04 1.93 1.52; H5 0.08 2.64 2.24; Mo(s) 1.43 2.23 -0.23; Mo(s) -1.46 -0.73 -0.31; Mo(s) 1.70 -0.68 -0.22; Mo(s) -1.32 2.20 -0.19"}, "doubts": ["Some of these results are doubtful; see the notes after them."], "notes_on_the_results": {"doubts": ["In DFT 3 of its 5 starts didn't stay whole, and the lowest of those became MoH(NH)Cl*, so this minimum may be a high and short-lived one, whose energy is no guide to how strongly the face binds it."]}, "run_times": ["a search for a fragment's poses with the learned potential PET-MAD (113 atoms): 683 s on 16 vCPUs (AMD EPYC).", "relaxations with a learned potential, and not DFT (113 atoms): 25 s on one shared H100.", "rev-vdW-DF2 relaxation of a slab, 6 runs (108 to 113 atoms): 56 to 1,838 s each on 16 vCPUs (AMD EPYC, Intel Xeon).", "rev-vdW-DF2 single point on a slab, with a search for lower electronic states, 4 runs (108 to 113 atoms): 31 to 1,487 s each on 16 vCPUs (AMD EPYC, Intel Xeon).", "r²SCAN+rVV10 single point on a slab, with a search for lower electronic states, 2 runs (108 to 113 atoms): 220 to 227 s each on 16 vCPUs (AMD EPYC).", "optB88-vdW single point on a slab, with a search for lower electronic states, 2 runs (108 to 113 atoms): 95 to 114 s each on 16 vCPUs (AMD EPYC, Intel Xeon).", "RPBE single point on a slab, with a search for lower electronic states, 2 runs (108 to 113 atoms): 91 to 122 s each on 16 vCPUs (AMD EPYC, Intel Xeon).", "rev-vdW-DF2 force constants of an adsorbate by finite differences in the DFT code (113 atoms): 756 s on 16 vCPUs (AMD EPYC)."]}